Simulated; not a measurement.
{"formula": "InTe", "space_group": "Fm-3m", "property": "the optical frequencies, with the atoms that move in each", "method": {"name": "lattice dynamics at Γ, starting from the crystal as relaxed in vdW-DF2", "program": "VASP 6.6.1", "run_in": "vdW-DF2", "as_run": ["VASP calculated the vibrations at Γ from displacements in vdW-DF2, for the relaxed crystal."], "in_general": "The harmonic frequencies at the zone centre of the primitive cell are calculated in the ground state's own method and magnetic order, for a metal or an insulator. They leave out the longitudinal shift, anharmonicity and the rest of the zone, so they can't show that a crystal is stable. Against 15 or more crystals' measurements, r²SCAN's and HSE06's highest frequency was typically 2 or 3% off, more if soft. Our DFT code gives the force constants, or VASP the forces on displaced atoms, from which our own scripts take them. The scripts impose the crystal's symmetry and the acoustic sum rule, and find the modes."}, "notes": ["VASP calculated the vibrations at Γ from displacements in vdW-DF2, for the relaxed crystal."], "structure": {"cell": {"a": 6.579}, "sites": [["In", "4a", 0, 0, 0], ["Te", "4b", 0.5, 0.5, 0.5]], "relaxed_in": "vdW-DF2", "starting_structure": "a measured one from the Crystallography Open Database"}, "values": {"lowest_optical_vibration_at_Γ_in_cm⁻¹": 53, "highest_vibration_at_Γ_without_the_longitudinal_shift_in_cm⁻¹": 53}, "notes_on_the_results": {"notes": ["Optical vibrations at Γ in cm⁻¹: 53 (×3). Its kinetic energy is 53% In and 47% Te.", "Each element's frequency in cm⁻¹, if one of its atoms moved in every primitive cell, all in step, with the other atoms held, as a root mean square over sites and directions: In 38 and Te 36. The root mean square of all the frequencies at Γ, with the three acoustic ones as zero, is 37 cm⁻¹."]}, "run_times": {"this_calculation": ["VASP, vdW-DF2 forces in one displaced cell for Γ phonons, 2 runs (2 atoms, 14×14×14 k-mesh): 66 to 75 s each on 16 vCPUs."]}}